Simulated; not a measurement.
{"formula": "AlZr4Se8", "space_group": "F-43m", "property": "electric field gradients and quadrupole couplings", "method": {"name": "r²SCAN", "program": "dft", "known_error": "In our tests on 74 crystals, 83 quadrupole couplings of various elements lay typically 10% from the measured ones, and within 25% four times in five, though small ones can be far off."}, "notes": ["The gradients are for atoms at rest. Vzz is the tensor's principal value of largest size. A coupling is the size of eQVzz/h, for the isotope's tabulated quadrupole moment Q (Stone, IAEA, INDC(NDS)-0833, 2021). A site's number counts its element's sites in the structure's order."], "caution": "Some of these results are doubtful; see the notes after them.", "structure": {"cell": {"a": 10.844}, "sites": [["Al", "4a", 0, 0, 0], ["Zr", "16e", 0.3888, 0.3888, 0.3888], ["Se", "16e", 0.1288, 0.1288, 0.1288], ["Se", "16e", 0.6315, 0.6315, 0.6315]], "relaxed_in": "r²SCAN", "starting_structure": "a calculated one, made by putting other elements into a structure from the Materials Project or the Crystallography Open Database and relaxing it with the learned potential PET-OMat"}, "values": {"sites": {"Al": {"Vzz_1e21_V_per_m2": 0.0}, "Zr": {"Vzz_1e21_V_per_m2": 0.19, "asymmetry": 0.0, "Vzz_axis": "along ⟨111⟩", "isotope": "91Zr", "quadrupole_coupling_size_MHz": 0.819, "highest_NQR_line_MHz": 0.246}, "Se1": {"Vzz_1e21_V_per_m2": 13.9, "asymmetry": 0.0}, "Se2": {"Vzz_1e21_V_per_m2": -1.87, "asymmetry": 0.0}}}, "ground_state": {"method": "r²SCAN", "program": "dft", "energy_above_hull_meV_per_atom": 25, "magnetic_order": "none"}, "notes_on_the_results": {"notes": ["Among the atoms of Zr, Vzz lies along 4 different directions.", "At Se1 and Se2, a coarser mesh of k-points may change the gradient by up to a quarter, or by 0.04 × 10²¹ V/m² where it is small."]}, "run_times": {"this_property": ["r²SCAN single point with electric field gradients, 2 runs (13 atoms): 28 s (7×7×7 k-mesh) and 37 s (9×9×9 k-mesh) on 4 vCPUs (AMD EPYC)."]}}